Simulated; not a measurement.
{"formula": "FeAu4", "space_group": "I4/m", "property": "magnetocrystalline anisotropy and orbital moments", "method": {"name": "r²SCAN with spin–orbit coupling, in the projected form, by second variation, summed by tetrahedra", "program": "dft", "known_error": "On 20 ferromagnetic metals in our tests, given their measured structures and orders, it had the measured easy direction for 16 and the anisotropy constant within a factor of two for 10, but another order can reverse its sign. r²SCAN has no unique form for spins that can tilt. On 60 random magnets with small cells, in the DFT code but with smearing, older PAW data and coarser k-meshes, the spin–orbit part in its multicollinear form, which we trust less, differed from the projected form's by a median of 21%, and had the other sign for 6. In the projected form, second variation came within 10% of self-consistent runs for 56 of the 58 of those that had both."}, "notes": ["These values belong to the calculated collinear order, which may well not be the real one, and another order would have others.", "With so heavy an element, second variation can be a third off a self-consistent result.", "The anisotropy is for 0 K, and includes the dipolar energy. We haven't tested the orbital moments against measurements.", "The remaining notes are on the crystal's structure and ground state.", "r²SCAN puts the magnetic metals Cr, Fe and Co too low in energy beside many of their compounds, so one that has been made can seem unstable, most of all where that element is among its competing phases.", "A non-collinear magnetic order, of which none was calculated, may be lower.", "r²SCAN can give a metal moments that are too large, or that the real one lacks, and can choose the wrong order."], "caution": "The crystal's structure or ground state is in some doubt; see the notes after the results.", "values": {"anisotropy_constant_MJ_per_m3": 0.87, "anisotropy_energy_meV_per_magnetic_atom": 0.45, "easy_axis": "[−0.02 −0.50 1]", "hard_axis": "[−0.11 0.76 1]", "direction_is_clear_of_the_k_point_error": true, "orbital_moments_μB": {"spins along [−0.02 −0.50 1]": {"Fe": 0.001, "Au": 0.011}, "spins along [1 0.07 0.15]": {"Fe": 0.006, "Au": 0.008}}}, "structure": {"cell": {"a": 6.478, "c": 3.981}, "sites": [["Fe", "2a", 0, 0, 0], ["Au", "8h", 0.2058, 0.3978, 0]], "relaxed_in": "r²SCAN", "starting_structure": "a calculated one from the Alexandria database"}, "ground_state": {"method": "r²SCAN", "program": "dft", "energy_above_hull_meV_per_atom": 52, "magnetic_order": "antiferromagnetic"}, "notes_on_the_results": {"notes": ["In the calculated order, spins are opposed in all of the Fe–Fe pairs at 3.98 Å and in half at 4.99 Å. The real crystal's pattern can be another.", "Spin–orbit coupling is added to the collinear state by second variation. In r²SCAN the spin moments within atomic spheres are Fe ±3.37 μB.", "The easiest direction is [−0.02 −0.50 1]. Spins along [1 0.07 0.15] cost 0.45 meV per magnetic atom more, and along [−0.11 0.76 1], the hardest, 0.98. The barrier between the first two is K = 0.87 MJ/m³, to within about 0.04 from the k-points and how they are summed. The order has less symmetry than the crystal, and this is for the domain whose spins are reversed by the shortest step along [1 1 −1] and kept by that along [111].", "In meV per magnetic atom, the energy along [1 0.07 0.15] less that along [−0.02 −0.50 1] is made of +0.44 from spin–orbit coupling in second variation with smearing, +0.03 from removing the smearing and −0.02 from the dipolar fields between the atoms (without a sample's shape). Half the change in each element's spin–orbit energy is Fe −0.05, Au +0.39. That splits what two elements cause together equally between them, and would add up to the first part if second order were exact.", "Orbital moments are means over a site's atoms, projected on orthogonalised (Löwdin) atomic orbitals, in second variation, and positive where parallel to the atom's spin.", "The dipolar part is summed over the spin density of the run without spin–orbit coupling. It leaves out each atom's field on itself, taking an atom to be all the points that lie nearest to it.", "In its projected form, r²SCAN sees the spin density only along the direction that is being tested, so a tilt of the spins away from that direction has no exchange field.", "The finest k-mesh has 7,560 points. The directions' energies are summed on it by tetrahedra, which have no smearing but converge more slowly with the k-mesh. The density, the spin and orbital moments and the elements' shares have a Gaussian smearing of 0.1 eV. The PAW data and the cutoff, of 561 eV, are the defaults of the DFT code.", "The remaining notes are on the crystal's structure and ground state.", "In its magnetic order, a distortion strains the crystal by up to 1.6% and shifts atoms by up to 0.01 Å, which is averaged out in the structure that is given."]}, "run_times": {"this_property": ["r²SCAN single point (10 atoms, 280 k-points, spin-polarised): 19 s on 16 vCPUs (Intel Xeon).", "NumPy and SciPy, dipolar sum over the spin density: 1 s on 16 vCPUs (Intel Xeon).", "r²SCAN single point with force-theorem magnetic anisotropy, continued from the converged state, 2 runs (10 atoms, 280 k-points, spin-polarised): 4.7 min (2,240-point k-mesh for the non-self-consistent bands) and 15 min (7,560-point k-mesh for the non-self-consistent bands) on 16 vCPUs (Intel Xeon).", "Together these used 5.2 vCPU-hours."]}}